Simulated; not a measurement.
{"formula": "YZnSi", "space_group": "P-6m2", "property": "Bader charges", "method": {"name": "r²SCAN, with Bader's analysis of the density", "program": "our DFT code", "known_error": "In our tests on over 100 crystals, our DFT code's and VASP's mean charges of an element differed by 0.01 e in the median, and by about 0.3 e at most, in perchlorates, where our DFT code's match a calculation with all the electrons."}, "notes": ["A Bader charge is not an oxidation state: in a salt it's usually smaller, and in an alloy it also counts how the atoms share the space.", "Our own script averages the atoms' charges, and gives any maximum of the density on a bond between two like atoms of a non-metal or metalloid to those atoms.", "Electrons between the atoms, as in an electride, count as an atom's unless the density has a maximum there."], "values": {"mean_charges_e": {"Y": 1.68, "Zn": -0.61, "Si": -1.08}, "mean_basin_volumes_Å3": {"Y": 16.1, "Zn": 18.9, "Si": 23.7}}, "structure": {"cell": {"a": 4.083, "c": 4.07}, "sites": [["Y", "1a", 0, 0, 0], ["Zn", "1d", "1/3", "2/3", 0.5], ["Si", "1f", "2/3", "1/3", 0.5]], "relaxed_in": "r²SCAN", "starting_structure": "a calculated one from the Materials Project"}, "ground_state": {"method": "r²SCAN", "program": "our DFT code", "energy_above_hull_meV_per_atom": 0, "magnetic_order": "none"}, "run_times": {"this_property": ["Our DFT code, r²SCAN single point with Bader charges (3 atoms, 16×16×16 k-mesh): 18 s on 4 vCPUs (AMD EPYC)."]}}